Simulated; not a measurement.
{"formula": "Hf2ZrAs", "space_group": "Cmcm", "property": "orbital make-up of the electronic states", "method": {"name": "r²SCAN, with Löwdin's projections of the states", "program": "our DFT code", "known_error": "In our tests on 61 crystals, our DFT code and VASP agreed within 0.05 eV on a centre and 1 point on a share nine times in ten, but another choice of orbitals often changes a share by 10 to 60% of itself, and typically moves a centre by 0.1 eV, or by 0.3 for an early metal's d and 0.7 for a metal's p."}, "notes": ["Our DFT code projects the states on free atoms' orbitals, made orthogonal by Löwdin's method, and our own script averages over energy, so counts and shares are approximate.", "A shell's centre is the mean energy of the middle 80% of its filled states, over all its element's atoms, and its marks are the means around their 10% and 90% points. Its count includes its share of the bonds, so a formally empty shell has one too.", "Energies are from the Fermi level, and states are counted down to −17 eV. A shell may have gaps between its marks, so its centre is a mean and needn't be a level. Weight in a distant band can pull a mark far out, and the centre too.", "Densities of states are of both spins, and are converged to about 5%, except beside narrow peaks and in dips. Those at the Fermi level are averaged over about 0.1 eV, so beside a steep edge they take in its tail.", "The rest of the states lies in shells that aren't named, such as most elements' outer s, or in no orbital, as between the atoms. Most metals' empty p shells aren't projected on, so their neighbours' counts and shares take in part of that weight.", "These states are calculated without spin–orbit coupling, which would split Hf 5d."], "structure": {"cell": {"a": 3.623, "b": 10.508, "c": 8.552}, "sites": [["Hf", "8f", 0, 0.1366, 0.0396], ["Zr", "4c", 0, 0.4404, 0.25], ["As", "4c", 0, 0.7289, 0.25]], "relaxed_in": "r²SCAN", "starting_structure": "a calculated one from the Alexandria database"}, "values": {"filled_shells": {"Hf 5d": {"electrons_per_atom": 3.1, "centre_eV": -1.85, "lower_mark_eV": -5.7, "upper_mark_eV": -0.4}, "Zr 4d": {"electrons_per_atom": 3.1, "centre_eV": -1.6, "lower_mark_eV": -4.6, "upper_mark_eV": -0.4}, "As 4s": {"electrons_per_atom": 1.4, "centre_eV": -12.07, "lower_mark_eV": -12.6, "upper_mark_eV": -9.4}, "As 4p": {"electrons_per_atom": 3.7, "centre_eV": -4.22, "lower_mark_eV": -5.7, "upper_mark_eV": -1.9}}, "states_at_the_fermi_level_per_eV_per_atom": 0.56, "mean_states_per_eV_per_atom_in_ranges_from_the_fermi_level": {"−1.5 to 0 eV": 0.97, "−0.3 to 0 eV": 0.61, "0 to 0.3 eV": 0.46, "0 to 1.5 eV": 0.63}, "shares_at_the_fermi_level_percent": {"Hf 5d": 62, "Zr 4d": 28, "As 4p": 2, "As 4s": 1, "the rest": 7}, "states_at_the_fermi_level_per_eV_per_atom_of_its_element": {"Hf 5d": 0.69, "Zr 4d": 0.64, "As 4s": 0.017, "As 4p": 0.047}}, "ground_state": {"method": "r²SCAN", "program": "our DFT code", "energy_above_hull_meV_per_atom": 2, "magnetic_order": "none"}, "notes_on_the_results": {"notes": ["Within 1.5 eV of the Fermi level the density of states, per eV and atom and averaged over about 0.1 eV, is highest (1.57) at −1.10 eV. It stays above half of that from −1.68 to −0.43 eV, which reaches beyond those 1.5 eV. Within 1.5 eV of the Fermi level it is lowest (0.41) at +0.30 eV."]}, "run_times": {"this_property": ["Our DFT code, r²SCAN single point with density of states (8 atoms, 400 k-points, 2,888-point k-mesh for the density of states): 37 s on 16 vCPUs (AMD EPYC)."]}}